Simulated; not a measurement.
{"formula": "Cs8Sb2Po", "space_group": "Immm", "property": "relaxed structure and formation energy", "method": {"name": "r²SCAN+rVV10", "program": "our DFT code", "known_error": "On compounds with a large volume per atom in our tests, it missed measured formation enthalpies by 0.06 eV per atom and volumes by 1.7% on average."}, "notes": ["A learned potential took the relaxation's first steps, and DFT finished it. No distortion of lower symmetry was looked for, except any that an order of spins or orbitals brings, so the crystal may be unstable against one.", "The values with spin–orbit coupling rest on a further run, with no atom moved. All the others leave it out. In our tests on six compounds, our DFT code and VASP differed by 0.01 eV per atom on average in the coupling's effect on the formation energy.", "The hull is built from a list of measured and predicted phases of these elements, in the same method. Most of those were relaxed by a learned potential and then loosely by DFT, which in a few left the potential's cell as it was.", "Without spin–orbit coupling, which lowers free atoms of Tl, Pb, Bi and Po, the cohesive energy is too high.", "The density takes Po's mass number as 209.", "A label such as Cs1 counts that element's sites, in the structure's order.", "Our list of phases has no other structure of this formula, so none was compared.", "Nearly all the compounds of Po from which the hull is built are copies of like elements' compounds, so a missing competing phase is likelier than usual.", "Polonium has no stable isotope, so this crystal is radioactive.", "Without spin–orbit coupling, a narrow gap in r²SCAN+rVV10 of a compound of Sb, Te, Hg or Tl can be too wide as well as too narrow."], "caution": "Some of these results are doubtful; see the notes after them.", "structure": {"cell": {"a": 6.309, "b": 9.279, "c": 18.991}, "sites": [["Cs", "4g", 0, 0.2824, 0], ["Cs", "4i", 0, 0, 0.1741], ["Cs", "8l", 0, 0.2308, 0.345], ["Sb", "4j", 0.5, 0, 0.3179], ["Po", "2b", 0, 0.5, 0.5]], "relaxed_in": "r²SCAN+rVV10", "before_relaxation": {"source": "a guess, made by putting other elements into another crystal's structure, with its cell estimated from like compounds, by learned potentials and a fit to DFT's volumes", "space_group": "Immm", "cell": {"a": 6.412, "b": 9.198, "c": 19.596}, "sites": [["Cs", "4g", 0, 0.2813, 0], ["Cs", "4i", 0, 0, 0.179], ["Cs", "8l", 0, 0.2321, 0.3455], ["Sb", "4j", 0.5, 0, 0.3179], ["Po", "2b", 0, 0.5, 0.5]]}}, "values": {"formation_energy_eV_per_atom": -0.727, "energy_above_hull_meV_per_atom": 3, "cohesive_energy_eV_per_atom": 2.02, "band_gap_eV": 0.68, "gap_is_direct": false, "least_direct_gap_eV": 0.93, "density_g_per_cm3": 4.53, "volume_Å3_per_atom": 50.53, "magnetic_order": "none", "formation_energy_with_spin_orbit_eV_per_atom": -0.712, "band_gap_with_spin_orbit_eV": 0.62, "least_direct_gap_with_spin_orbit_eV": 0.86, "dimensions_of_bonding": 3, "is_polar": false, "nearest_neighbours_Å": {"Cs–Sb": 3.85, "Cs–Po": 3.86, "Cs–Cs": 3.89}, "neighbours": {"Cs1": "2 Sb at 4.00 Å, 7 Cs (1 at 4.04, 2 at 4.22 and 4 at 4.32 Å) and 2 Po at 4.10 Å", "Cs2": "8 Cs (2 at 3.89, 4 at 4.04 and 2 at 4.22 Å), 4 Sb (2 at 4.17 and 2 at 4.64 Å) and 2 Po at 4.57 Å", "Cs3": "3 Sb (2 at 3.85 and 1 at 3.98 Å), 1 Po at 3.86 Å and 6 Cs at 3.89 to 4.32 Å", "Sb": "12 Cs at 3.85 to 4.64 Å [distorted anticuboctahedron]", "Po": "12 Cs (4 at 3.86, 4 at 4.10 and 4 at 4.57 Å) [cuboctahedron]"}, "lowest_mixture_of_other_formulas": [{"formula": "Cs3Sb", "space_group": "Pmmn", "share_of_atoms": 0.727, "formation_energy_eV_per_atom": -0.578, "structure_is_from": "our own calculations"}, {"formula": "Cs2Po", "space_group": "P6_3/mmc", "share_of_atoms": 0.273, "formation_energy_eV_per_atom": -1.135, "structure_is_by_analogy": true}], "energy_above_that_mixture_meV_per_atom": 3}, "notes_on_the_results": {"notes": ["With a gap as narrow as this crystal's, r²SCAN+rVV10 can put the wrong valley lowest, as it does in Ge.", "The formation energy is relative to bcc Cs, rhombohedral Sb and simple cubic Po.", "The relaxed crystal is itself among the listed phases, one built by analogy with a form of Cs₈Sb₂Te.", "No moments survive from a start with parallel spins.", "The band gap is indirect, from a point near k = (0.41, 0, 0.92) to Γ. The least direct gap lies at Γ. Here k is in the reciprocal axes of the conventional cell.", "Spin–orbit coupling changes the gap by at most a third, and on average narrows the direct gaps by under a third of the least one, so the bands are taken not to be inverted by it."]}, "run_times": {"relaxation_and_ground_state": ["The learned potential PET-MAD, first guess at the structure, which DFT may not use (11 atoms): 13 s on 4 vCPUs (AMD EPYC).", "Our DFT code, r²SCAN+rVV10 single point, 2 runs (11 atoms): 52 s (24 k-points) and 2.1 min (16 k-points, spin-polarised) on 4 vCPUs (Intel Xeon).", "Our DFT code, r²SCAN+rVV10 relaxation, 2 runs (11 atoms): 25 s (64 k-points, 2 steps) and 1.7 min (45 k-points, 13 steps) on 16 vCPUs (AMD EPYC).", "Our DFT code, r²SCAN+rVV10 single point with band energies, 2 runs (11 atoms, 48 k-points): 22 s (bands at 42 k-points) and 30 s (bands at 17 k-points) on 16 vCPUs (Intel Xeon).", "Our DFT code, r²SCAN+rVV10 single point with band energies (11 atoms, 48 k-points, bands at 10 k-points): 59 s on 4 vCPUs (Intel Xeon).", "Our DFT code, r²SCAN+rVV10+SOC single point with band energies, 2 runs (11 atoms, 24 k-points): 35 s (bands at 11 k-points) and 8.0 min (with a search for the band edges over many further k-points) on 16 vCPUs.", "Together these used 3.4 vCPU-hours."]}}